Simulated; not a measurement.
{"molecule": "Ni(CNMe)", "what": "The cross section and rate for the ionisation of (methyl isocyanide)nickel by electrons, with its polarisability, in the gas", "formula": "C2H3NNi", "ligands": {"CNMe": "methyl isocyanide"}, "about": "Each species is calculated as one molecule in vacuum, in its lowest form found. Molecules are chosen to fill series, and some have never been made.", "series": ["The ions of M(CNMe), in the gas", "The ions of NiL (L neutral), in the gas", "The ions of Ni(CO)ₙ(CNMe), in the gas"], "method": {"structure": "The lowest form found of the neutral, a singlet, from starts that the learned potential OrbMol-v2 proposed. It was relaxed in ωB97X-D3(BJ), in PySCF.", "cross_section": "The binary-encounter-Bethe (BEB) model of Kim and Rudd (Phys. Rev. A 50, 3954), a formula with no fitted constant, on the binding and kinetic energies of Hartree–Fock orbitals from PySCF 2.15.1. Those are in def2-TZVP. The level with the largest share (81%) of the orbital that ωB97X-D3(BJ)'s ion lacks is moved to ωB97M-V's vertical ionisation energy, as is any that lies above that, and the others keep Hartree–Fock's energies, which are often too deep. The rates depend strongly on those levels, so they're rougher than the peak. It's the total over all the ions that a collision gives, but leaves out excitation followed by autoionisation. Orbitals of like energies are listed together. Atoms beyond Ne have that basis uncontracted, and SBKJC core potentials, after Huo and Kim (Chem. Phys. Lett. 319, 576). Ionisation from those cores is left out.", "on_G₀W₀'s_levels": "The same sum, on ωB97X-D3(BJ)'s orbitals in that basis, with their binding energies from PySCF's G₀W₀ (density-fitted, by analytic continuation), and with no level moved. Each estimates a band of the photoelectron spectrum, without spin–orbit coupling, though beyond about 20 eV a real band often breaks up into satellites. Levels that DFT puts deeper than 40 eV only keep DFT's energies, and are marked so. A level's make-up is Löwdin's, in the free atoms' orbitals.", "dipole_and_polarisability": "ωB97M-V without its VV10 term, in PySCF, with all electrons in x2c-TZVPPall and diffuse functions. The polarisability is the electronic part alone, from the dipole in small static fields."}, "checks_against_measurements": ["On 1 measured peak cross section of a transition metal's compound, BEB on Hartree–Fock's levels is off by 0.30 Å² (2.0%), but that is too few to judge. BEB on G₀W₀'s levels is off by 9.7%.", "The rates, and the cross sections away from the peak, aren't checked.", "On 23 measured first photoelectron bands of transition metals' compounds (mostly closed shells), G₀W₀ is off by a mean of 0.25 eV (2.6%) and at most 0.7 eV, which passes the limit of 5% that was set beforehand. Their deeper levels aren't checked.", "On 16 measured polarisabilities (of hydrides, halides, three metallocenes and OsO4), ωB97M-V is off by a mean of 0.31 Å³ (3.6%), which passes the limit of 6% that was set beforehand, as do its trends. It had no case like this one, so this counts as unchecked."], "doubts": ["Some of these results are doubtful; see the notes after them."], "vertical_ionisation_energy_eV": {"ωB97M-V": 5.97, "PBE0-D3(BJ)": 6.06, "r²SCAN-D4": 6.61, "B2GP-PLYP-D3(BJ)": 7.27, "CCSD(T)": 6.53}, "Hartree–Fock_orbitals_[binding_eV,kinetic_eV,electrons]": [[5.7, 68.4, 2, "moved to the ionisation energy"], [12.3, 232.8, 4], [13.1, 151.3, 4], [14.8, 114.8, 4], [17.2, 52.3, 2], [18.3, 30.1, 4], [21.2, 43.8, 2], [28.9, 44.1, 2], [35.8, 58.3, 2], [85.4, 125.8, 6], [131.3, 66.3, 2], [308.3, 436.0, 4], [425.8, 601.7, 2]], "BEB_cross_section_Å²": {"8 eV": 0.512, "10 eV": 0.972, "12 eV": 1.35, "15 eV": 1.97, "20 eV": 3.27, "30 eV": 5.66, "50 eV": 8.03, "70 eV": 8.84, "100 eV": 9.03, "200 eV": 7.92, "500 eV": 5.18, "1000 eV": 3.3}, "its_peak": {"eV": 94, "Å²": 9.04}, "BEB_rate_coefficient_for_Maxwellian_electrons_m³_per_s": {"kT = 2 eV": {"value": 1.1e-15, "with_the_methods'_highest_and_lowest_ionisation_energies": [4.6e-16, 1.1e-15]}, "kT = 3 eV": {"value": 4.4e-15, "with_the_methods'_highest_and_lowest_ionisation_energies": [2.4e-15, 4.4e-15]}, "kT = 5 eV": {"value": 1.7e-14, "with_the_methods'_highest_and_lowest_ionisation_energies": [1.1e-14, 1.7e-14]}, "kT = 10 eV": {"value": 6.5e-14, "with_the_methods'_highest_and_lowest_ionisation_energies": [5.2e-14, 6.5e-14]}}, "on_G₀W₀'s_levels": {"G₀W₀_levels_[binding_eV,kinetic_eV,electrons,make-up]": [[6.0, 152.8, 2, "65% Ni 3d, 30% Ni 4s"], [6.0, 223.9, 4, "99% Ni 3d"], [6.6, 197.8, 4, "86% Ni 3d"], [12.2, 44.0, 4, "42% C 2p, 39% N 2p"], [13.6, 62.2, 2, "43% C 2p, 31% C 2s"], [16.2, 29.4, 4, "52% C 2p, 24% H 1s"], [18.3, 44.2, 2, "33% C 2p, 23% N 2p"], [24.6, 45.6, 2, "40% C 2s, 36% N 2p"], [29.3, 58.2, 2, "49% N 2s, 26% C 2s"], [70.4, 124.8, 6, "100% Ni 3p", "DFT's"], [111.2, 65.7, 2, "99% Ni 3s", "DFT's"], [281.0, 435.5, 4, "99% C 1s", "DFT's"], [392.7, 601.1, 2, "99% N 1s", "DFT's"]], "BEB_cross_section_Å²": {"8 eV": 0.816, "10 eV": 1.69, "12 eV": 2.44, "15 eV": 3.78, "20 eV": 6.07, "30 eV": 9.39, "50 eV": 12.4, "70 eV": 13.4, "100 eV": 13.5, "200 eV": 11.8, "500 eV": 7.75, "1000 eV": 4.97}, "its_peak": {"eV": 88, "Å²": 13.5}, "BEB_rate_coefficient_for_Maxwellian_electrons_m³_per_s": {"kT = 2 eV": 1.9e-15, "kT = 3 eV": 7.8e-15, "kT = 5 eV": 3e-14, "kT = 10 eV": 1.1e-13}, "agreement": "Its first level, at 6.01 eV, is within 1% of ωB97M-V's vertical ionisation energy without its spin–orbit shift. Its peak is 50% above that on Hartree–Fock's levels, and its rate at kT = 3 eV is 77% above theirs."}, "in_ωB97M-V": {"dipole_moment_D": 1.91, "mean_polarisability_Å³": 11.7}, "atoms_in_ωB97X-D3(BJ)_Å": "Ni 0.000 0.000 0.000; C 0.863 0.211 1.463; N 1.454 0.356 2.464; C 2.171 0.535 3.673; H 1.603 1.176 4.351; H 3.136 1.002 3.468; H 2.338 -0.431 4.153", "notes_on_the_results": {"doubts": ["ωB97M-V is 0.55 eV from CCSD(T) for the vertical ionisation energy, so the main value is unsure.", "CCSD(T) is unsure, since its triples move it by 0.95 eV for the vertical ionisation energy.", "The double hybrid lies 0.66 eV outside the other functionals' range for the vertical ionisation energy. Either side may be wrong, as where one determinant describes a species badly."]}, "run_times": ["ωB97X-D3(BJ) relaxations of a neutral species, with its vibrations, and its single points in four functionals and with spin–orbit coupling, and its ions at that structure, its Hartree–Fock orbitals and its dipole in small fields, in PySCF (7 atoms): 890 s on 4 vCPUs (AMD EPYC).", "a repeat of a neutral's Hartree–Fock orbitals, in PySCF (7 atoms): 9 s on 16 vCPUs (AMD EPYC).", "ωB97X-D3(BJ) single points of a neutral and its cation, with the neutral's Hartree–Fock orbitals and G0W0 levels, in PySCF (7 atoms): 40 s on 4 vCPUs (Intel Xeon)."]}